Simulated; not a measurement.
{"material": "amorphous Ga₀.₆Ta₀.₄O₁.₉ on 4H-SiC", "family": "amorphous insulators on GaN and silicon carbide", "design": {"channel": "4H-SiC", "host": "Ga", "guest": "Ta", "share": 0.4, "nitrogen": 0}, "what": "one cell of amorphous Ga₀.₆Ta₀.₄O₁.₉", "formula": "Ga23Ta15O72", "method": "Quenched from the melt with the learned potential PET-MAD, which also gave the vibrations, and relaxed with its cell in r²SCAN (our DFT code). The gap with vibrations is from one snapshot, so its difference from the gap at rest is noisy. A gap is at Γ. It passes over one filled level for every 20 anions, and up to as many empty ones that are spread over fewer than ten atoms. The optical permittivity is from r²SCAN in VASP.", "check_against_measurements": {"summary": "Barriers for holes were compared with 18 photoemission values from three groups, mostly of simple oxides on GaN. A change of insulator within one group's values was 0.63 eV off, against 1.03 eV for predicting no change, but among the metal oxides alone it was hardly better than predicting no change. Barriers for electrons failed the same check (1.6 eV off, no better than no change), and oxynitrides, the interface's own dipole and the other properties are unchecked.", "properties": {"barrier for holes": {"bar": "missed, with an error in a change of 0.63 eV, where 0.5 was allowed and predicting no change gives 1.03", "least_change_taken_as_resolved": "0.65 eV"}}, "failed": {"barrier for electrons": "an error in a change of 1.63 eV, against a bar of 0.50 and 1.60 for predicting no change"}}, "known_limit": "Against 12 measured cases on GaN and SiC, ten of this method's conduction edges were within about 0.8 eV, as often high as low. MgO's was about 3 eV too low, and that of an oxide of Al and Ti 1.5 eV too high. So a change in the barrier for electrons between insulators was no better than predicting none.", "caveats": ["By our own rule, a cell is partly crystallised if its cations' strongest Bragg peak is over half a perfect crystal's. Glassy ones have 0.15 to 0.4 of it, and some lie between.", "The hybrid's gaps of these glasses can miss those of real films by about 2 eV either way. Silica's is 9.9 eV against a measured 8.9 (Afanas'ev and Stesmans, 2000), and MgO's barriers on GaN are 2.3 eV for holes and 0.1 for electrons, against a measured 1.2 and 2.8 (Supardan and colleagues, 2019)."], "quench_ps": 13.8, "partly_crystallised": false, "density_g_cm3": 5.939, "optical_permittivity_zz": 3.5, "gap_ev": {"r2scan": 3.777, "hse06": 4.889, "dielectric_dependent_pbe0": 5.99, "dielectric_dependent_pbe0_with_vibrations": 5.991}, "cations": {"Ga": {"anions_around": 4.261, "median_bond_angstrom": 1.87}, "Ta": {"anions_around": 5.667, "median_bond_angstrom": 1.971}}, "largest_force_left_ev_angstrom": 0.044, "structure_from_learned_potential": {"lattice_angstrom": [[11.554, 0.0, 0.0], [0.0, 11.554, 0.0], [0.0, 0.0, 11.554]], "sites_fractional": [["O", 0.6617, 0.6673, 0.6983], ["O", 0.9112, 0.9373, 0.4663], ["O", 0.8903, 0.1779, 0.3436], ["O", 0.0921, 0.8647, 0.6799], ["O", 0.8883, 0.7587, 0.3027], ["Ga", 0.1341, 0.6935, 0.7098], ["O", 0.0739, 0.7862, 0.4583], ["O", 0.6488, 0.8896, 0.8392], ["O", 0.6681, 0.4228, 0.6492], ["Ta", 0.3039, 0.0775, 0.4772], ["O", 0.8307, 0.4919, 0.4824], ["Ga", 0.0102, 0.1974, 0.7141], ["O", 0.8225, 0.9155, 0.0277], ["O", 0.3846, 0.296, 0.7061], ["Ga", 0.244, 0.2302, 0.7453], ["O", 0.3971, 0.0071, 0.3481], ["Ga", 0.4755, 0.1768, 0.6737], ["Ta", 0.7247, 0.3757, 0.1888], ["Ga", 0.1828, 0.3301, 0.5114], ["Ga", 0.9139, 0.9019, 0.1541], ["Ga", 0.1929, 0.4582, 0.9112], ["O", 0.0036, 0.0736, 0.6193], ["O", 0.1204, 0.0569, 0.4056], ["Ga", 0.1432, 0.9684, 0.7936], ["O", 0.2723, 0.2287, 0.4306], ["O", 0.0445, 0.3468, 0.4371], ["O", 0.4856, 0.0889, 0.8066], ["O", 0.4283, 0.8129, 0.2085], ["O", 0.1175, 0.1254, 0.816], ["O", 0.3021, 0.3475, 0.1323], ["O", 0.2114, 0.5694, 0.7968], ["Ga", 0.7561, 0.1039, 0.2791], ["O", 0.1227, 0.304, 0.6604], ["O", 0.16, 0.609, 0.2188], ["O", 0.0176, 0.5867, 0.398], ["O", 0.2409, 0.9236, 0.5168], ["Ta", 0.8892, 0.3359, 0.4194], ["Ta", 0.6827, 0.8254, 0.6873], ["Ta", 0.7883, 0.8445, 0.4043], ["O", 0.6709, 0.288, 0.8458], ["O", 0.2254, 0.3048, 0.8925], ["O", 0.2584, 0.1086, 0.6318], ["O", 0.6254, 0.8299, 0.3592], ["O", 0.4554, 0.2675, 0.9932], ["O", 0.6948, 0.1034, 0.9629], ["Ta", 0.0549, 0.709, 0.2999], ["O", 0.4929, 0.9494, 0.9778], ["Ga", 0.922, 0.6193, 0.5213], ["O", 0.5659, 0.3949, 0.1553], ["O", 0.6351, 0.177, 0.6297], ["O", 0.5172, 0.8729, 0.6754], ["O", 0.4315, 0.7439, 0.8631], ["O", 0.897, 0.3945, 0.2377], ["Ta", 0.0582, 0.953, 0.5307], ["Ga", 0.2425, 0.7762, 0.4652], ["O", 0.4607, 0.0816, 0.5448], ["Ta", 0.4232, 0.4332, 0.0843], ["Ga", 0.8056, 0.2267, 0.9317], ["Ga", 0.0797, 0.0797, 0.0198], ["O", 0.2938, 0.9306, 0.808], ["O", 0.6298, 0.0689, 0.3669], ["O", 0.8746, 0.2408, 0.7826], ["Ga", 0.5969, 0.5296, 0.7431], ["Ta", 0.2998, 0.7035, 0.1906], ["O", 0.3529, 0.5021, 0.9483], ["Ta", 0.4491, 0.903, 0.826], ["O", 0.7027, 0.928, 0.5518], ["O", 0.8129, 0.9572, 0.2658], ["O", 0.9638, 0.198, 0.0043], ["Ta", 0.5201, 0.9257, 0.2783], ["Ga", 0.1018, 0.792, 0.998], ["O", 0.2773, 0.4573, 0.5097], ["O", 0.8305, 0.6311, 0.9042], ["Ga", 0.7406, 0.2807, 0.6927], ["O", 0.8391, 0.2751, 0.5574], ["O", 0.2596, 0.687, 0.6064], ["O", 0.0193, 0.0238, 0.1646], ["Ga", 0.6721, 0.4638, 0.4908], ["Ga", 0.3649, 0.611, 0.8276], ["Ta", 0.7013, 0.6196, 0.9962], ["Ga", 0.2999, 0.2282, 0.0161], ["Ga", 0.6193, 0.0611, 0.522], ["Ga", 0.562, 0.1866, 0.9079], ["O", 0.3996, 0.5705, 0.1696], ["O", 0.8015, 0.7251, 0.5146], ["O", 0.7083, 0.3679, 0.3583], ["O", 0.0735, 0.4445, 0.0165], ["Ga", 0.9147, 0.7115, 0.7966], ["O", 0.8218, 0.3554, 0.0351], ["O", 0.0776, 0.2528, 0.1987], ["Ta", 0.3819, 0.5698, 0.5335], ["O", 0.2308, 0.0993, 0.0516], ["O", 0.0602, 0.7207, 0.8621], ["O", 0.7338, 0.5428, 0.1327], ["O", 0.6483, 0.7631, 0.0377], ["Ga", 0.0379, 0.1246, 0.2875], ["O", 0.2475, 0.7474, 0.0467], ["O", 0.7243, 0.2147, 0.1741], ["O", 0.4433, 0.556, 0.6971], ["O", 0.0154, 0.7771, 0.1325], ["Ta", 0.9848, 0.3389, 0.1006], ["O", 0.5938, 0.5357, 0.9043], ["O", 0.9865, 0.6325, 0.6676], ["Ta", 0.6628, 0.9368, 0.0018], ["O", 0.3575, 0.6776, 0.4099], ["O", 0.2057, 0.8015, 0.2959], ["O", 0.8384, 0.8323, 0.7377], ["O", 0.0757, 0.9389, 0.9402], ["O", 0.6088, 0.9844, 0.1575], ["O", 0.5283, 0.523, 0.4784]]}, "structure_after_r2scan": {"lattice_angstrom": [[11.518, 0.079, 0.228], [0.079, 11.656, 0.05], [0.228, 0.05, 11.397]], "sites_fractional": [["O", 0.6681, 0.6596, 0.7285], ["O", 0.9185, 0.9342, 0.4581], ["O", 0.8922, 0.1802, 0.3446], ["O", 0.0963, 0.8679, 0.6786], ["O", 0.8868, 0.7471, 0.3166], ["Ga", 0.1313, 0.6987, 0.7081], ["O", 0.0778, 0.7849, 0.4623], ["O", 0.6521, 0.8995, 0.8289], ["O", 0.662, 0.4215, 0.653], ["Ta", 0.3063, 0.0781, 0.4775], ["O", 0.828, 0.4952, 0.4809], ["Ga", 0.0035, 0.1944, 0.7109], ["O", 0.8275, 0.9147, 0.0216], ["O", 0.3742, 0.2914, 0.6988], ["Ga", 0.2347, 0.2286, 0.7456], ["O", 0.4006, 0.0127, 0.3446], ["Ga", 0.4734, 0.1764, 0.6759], ["Ta", 0.7177, 0.3742, 0.1923], ["Ga", 0.182, 0.3344, 0.5097], ["Ga", 0.9194, 0.9111, 0.1455], ["Ga", 0.1887, 0.4611, 0.9062], ["O", 0.9939, 0.0699, 0.6203], ["O", 0.1222, 0.064, 0.4032], ["Ga", 0.1534, 0.9728, 0.7845], ["O", 0.2781, 0.2304, 0.4363], ["O", 0.0472, 0.3478, 0.431], ["O", 0.4844, 0.0866, 0.8084], ["O", 0.4352, 0.8127, 0.2104], ["O", 0.1089, 0.1255, 0.8197], ["O", 0.3013, 0.3597, 0.13], ["O", 0.2078, 0.5724, 0.7903], ["Ga", 0.7615, 0.1048, 0.2818], ["O", 0.1156, 0.302, 0.6592], ["O", 0.1684, 0.6108, 0.221], ["O", 0.022, 0.5876, 0.4061], ["O", 0.2421, 0.9248, 0.5066], ["Ta", 0.8914, 0.3394, 0.417], ["Ta", 0.6946, 0.8119, 0.6827], ["Ta", 0.7897, 0.8465, 0.4053], ["O", 0.6644, 0.2884, 0.8484], ["O", 0.2169, 0.3069, 0.8924], ["O", 0.2443, 0.0989, 0.6365], ["O", 0.6278, 0.8303, 0.3617], ["O", 0.451, 0.2699, 0.9877], ["O", 0.6933, 0.1018, 0.9613], ["Ta", 0.0595, 0.7088, 0.3037], ["O", 0.4963, 0.9398, 0.9805], ["Ga", 0.916, 0.6202, 0.5269], ["O", 0.5616, 0.3851, 0.1544], ["O", 0.6326, 0.1794, 0.6263], ["O", 0.5275, 0.8556, 0.6724], ["O", 0.4333, 0.7412, 0.867], ["O", 0.8922, 0.3967, 0.237], ["Ta", 0.0596, 0.955, 0.5277], ["Ga", 0.2458, 0.7774, 0.4598], ["O", 0.4583, 0.0755, 0.5513], ["Ta", 0.4276, 0.4352, 0.0722], ["Ga", 0.7998, 0.2291, 0.9361], ["Ga", 0.0814, 0.0868, 0.0057], ["O", 0.302, 0.9285, 0.8032], ["O", 0.6312, 0.0666, 0.3682], ["O", 0.8685, 0.2391, 0.7833], ["Ga", 0.591, 0.525, 0.7546], ["Ta", 0.3082, 0.7046, 0.1872], ["O", 0.3445, 0.5026, 0.9412], ["Ta", 0.4565, 0.8973, 0.8256], ["O", 0.7117, 0.9312, 0.5534], ["O", 0.8161, 0.9557, 0.2651], ["O", 0.9581, 0.2022, 0.0028], ["Ta", 0.5246, 0.9251, 0.2774], ["Ga", 0.1082, 0.796, 0.9982], ["O", 0.2763, 0.459, 0.5147], ["O", 0.833, 0.6113, 0.913], ["Ga", 0.7364, 0.2792, 0.6938], ["O", 0.841, 0.2793, 0.5591], ["O", 0.2644, 0.6935, 0.6057], ["O", 0.0202, 0.0314, 0.1582], ["Ga", 0.6697, 0.4622, 0.4937], ["Ga", 0.3576, 0.6174, 0.8259], ["Ta", 0.6961, 0.6115, 0.001], ["Ga", 0.2942, 0.2377, 0.0196], ["Ga", 0.6195, 0.0576, 0.5261], ["Ga", 0.5596, 0.1811, 0.9086], ["O", 0.411, 0.5741, 0.1568], ["O", 0.7926, 0.7301, 0.5325], ["O", 0.7055, 0.3643, 0.3642], ["O", 0.0655, 0.4523, 0.0132], ["Ga", 0.9142, 0.7022, 0.8094], ["O", 0.8145, 0.3614, 0.0341], ["O", 0.0773, 0.2575, 0.1907], ["Ta", 0.3802, 0.5709, 0.5325], ["O", 0.2296, 0.1058, 0.0472], ["O", 0.0596, 0.722, 0.8672], ["O", 0.7215, 0.5433, 0.1446], ["O", 0.6547, 0.7608, 0.0286], ["Ga", 0.042, 0.1287, 0.2821], ["O", 0.2533, 0.7486, 0.0438], ["O", 0.7302, 0.2137, 0.1748], ["O", 0.4436, 0.5589, 0.6972], ["O", 0.0183, 0.783, 0.1386], ["Ta", 0.9802, 0.3421, 0.096], ["O", 0.5824, 0.5233, 0.9214], ["O", 0.9859, 0.6333, 0.6707], ["Ta", 0.6678, 0.9338, 0.993], ["O", 0.3559, 0.6719, 0.4005], ["O", 0.2082, 0.8036, 0.2914], ["O", 0.8414, 0.8242, 0.7493], ["O", 0.0851, 0.9404, 0.9378], ["O", 0.6149, 0.982, 0.1546], ["O", 0.529, 0.5264, 0.4754]]}, "run_times": ["r²SCAN and HSE06 on the channel's crystal in our DFT code (8 atoms): 8 s on 16 vCPUs (Intel Xeon).", "melt, quench and vibrations of the glass with PET-MAD, 6 runs (110 atoms): 1,133 to 1,298 s each on 4 vCPUs (Intel Xeon).", "r²SCAN relaxation of the glass in our DFT code, 6 runs (110 atoms): 248 to 396 s each on 16 vCPUs (AMD EPYC, Intel Xeon).", "levels of the glass in our DFT code, once with HSE06 and twice with dielectric-dependent PBE0, 6 runs (110 atoms): 344 to 570 s each on 16 vCPUs (AMD EPYC).", "melt and quench of the insulator on the channel with PET-MAD, 10 runs (284 atoms): 977 to 1,609 s each on 16 vCPUs (AMD EPYC, Intel Xeon).", "r²SCAN relaxation of the stack in our DFT code, 10 runs (380 atoms): 268 to 787 s each on 16 vCPUs (Intel Xeon)."]}